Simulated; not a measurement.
{"formula": "BaCaMnTe3", "space_group": "Pnma", "property": "lattice thermal conductivity", "of": {"temperature_K": 300}, "method": {"name": "the phonons' Boltzmann equation with three-phonon, four-phonon and isotope scattering but none by spins, and wave-like tunnelling between branches, on forces from r²SCAN+rVV10", "program": "The DFT code, phono3py 4.13 and FourPhonon 1.3, with our own scripts for the force constants", "known_error": "In our test of r²SCAN near 300 K on 44 crystals that are bonded in three dimensions, it lay typically 13% above single crystals' measured values and 50% above polycrystals', and one in ten was off by a factor of 2. None of those was a metal or a magnet, or held hydrogen."}, "notes": ["Ba and Ca are ordered here on sites with like surroundings, over which a real sample may mix them at random. The conductivity is the ordered model's. Scattering by disorder is left out, so the disordered alloy's may be several times lower, above all where it mixes unlike masses.", "The conductivity is a mean over directions, for the perfect lattice as it is at 0 K, whether or not that survives to this temperature.", "The force constants were fitted to the forces in 30 randomly displaced supercells, with Born charges found by perturbation theory with PBEsol+U, on the crystal as relaxed in that, with a U of 3.9 eV on Mn.", "The strongest bonds set the cubic forces' share, which says little of a loosely held atom.", "The carriers' medians are weighted by the heat that each mode carries, and that of the free path needn't be the product of the other two. These medians follow whichever modes still carry the heat, so more scattering can raise them.", "Branches are counted from the lowest at each wavevector.", "The phonons' mesh has 273 wavevectors, and a listed mode's share of the heat is that of all its equivalent wavevectors together. The modes nearest Γ also stand for the longer waves that the mesh misses, so their shares, and those of the lowest frequencies, depend on the mesh.", "Tunnelling between branches is in the conductivity, and is left out of the shares of the heat and of the medians.", "An element's sites are numbered in the order in which the structure lists them.", "The heat capacity and the diffusivity too are the vibrations' alone.", "Wavevectors q are in the reciprocal axes of the conventional cell.", "The values leave out spin–orbit coupling.", "The remaining notes are on the crystal's structure and ground state.", "Without a U, the gap in r²SCAN+rVV10 of a compound with moments on an open d shell can be several times too narrow.", "r²SCAN+rVV10 can choose the wrong magnetic order, or give one to a crystal that really has none."], "structure": {"cell": {"a": 9.483, "b": 4.467, "c": 18.892}, "sites": [["Ba", "4c", 0.2423, 0.25, 0.036], ["Ca", "4c", 0.068, 0.25, 0.7798], ["Mn", "4c", 0.1339, 0.25, 0.3602], ["Te", "4c", 0.0088, 0.25, 0.6031], ["Te", "4c", 0.1961, 0.25, 0.2227], ["Te", "4c", 0.3923, 0.25, 0.4158]], "relaxed_in": "r²SCAN+rVV10", "starting_structure": "a calculated one from the Open Quantum Materials Database"}, "values": {"conductivity_W_per_m_K": 0.88, "conductivity_by_axis_W_per_m_K": {"a": 0.83, "b": 1.1, "c": 0.72}, "isotopically_pure_conductivity_W_per_m_K": 0.88, "conductivity_in_100_nm_grains_W_per_m_K": 0.73, "conductivity_by_axis_within_one_100_nm_grain_W_per_m_K": {"a": 0.66, "b": 0.92, "c": 0.61}, "frequency_below_which_heat_is_carried_in_100_nm_grains_cm-1": {"50%": 37, "90%": 85}, "percent_of_heat_by_the_lowest_three_branches_in_100_nm_grains": 42, "lattice_thermal_diffusivity_mm2_per_s": 0.73, "isochoric_heat_capacity_MJ_per_m3_K": 1.21, "heat_carriers": {"median_free_path_nm": 13, "median_speed_km_per_s": 1.6, "median_lifetime_ps": 8.2, "percent_of_heat_capacity_that_carries_half_the_heat": 1.2}, "frequency_below_which_heat_is_carried_cm-1": {"50%": 31, "90%": 80}, "percent_of_heat_by_frequency_cm-1": {"0 to 20": 27, "20 to 40": 38, "40 to 60": 16, "60 to 80": 10, "80 to 100": 4, "100 to 120": 1, "over 120": 4}, "percent_of_heat_by_branch": {"1": 11, "2": 22, "3": 16, "4": 8, "5": 9, "6": 2, "7 to 72": 32}, "modes_that_carry_the_most_heat": [{"branch": 3, "at": "q = (0, 1/13, 0)", "equivalent_wavevectors": 2, "frequency_cm-1": 19, "speed_km_per_s": 3.2, "lifetime_ps": 39, "percent_of_heat": 4.2}, {"branch": 3, "at": "q = (1/7, 0, 0)", "equivalent_wavevectors": 2, "frequency_cm-1": 17, "speed_km_per_s": 3.4, "lifetime_ps": 44, "percent_of_heat": 4.1}, {"branch": 2, "at": "q = (1/7, 1/13, 0)", "equivalent_wavevectors": 4, "frequency_cm-1": 14, "speed_km_per_s": 1.8, "lifetime_ps": 71, "percent_of_heat": 3.7}, {"branch": 5, "at": "q = (1/7, 0, 1/3)", "equivalent_wavevectors": 4, "frequency_cm-1": 28, "speed_km_per_s": 3.4, "lifetime_ps": 13, "percent_of_heat": 2.5}, {"branch": 2, "at": "q = (1/7, 1/13, 1/3)", "equivalent_wavevectors": 8, "frequency_cm-1": 19, "speed_km_per_s": 1.9, "lifetime_ps": 21, "percent_of_heat": 2.4}, {"branch": 4, "at": "q = (0, 0, 1/3)", "equivalent_wavevectors": 2, "frequency_cm-1": 20, "speed_km_per_s": 3.3, "lifetime_ps": 16, "percent_of_heat": 2.0}, {"branch": 5, "at": "q = (1/7, 1/13, 1/3)", "equivalent_wavevectors": 8, "frequency_cm-1": 31, "speed_km_per_s": 2.7, "lifetime_ps": 8.3, "percent_of_heat": 1.9}, {"branch": 2, "at": "q = (0, 0, 1/3)", "equivalent_wavevectors": 2, "frequency_cm-1": 12, "speed_km_per_s": 2.0, "lifetime_ps": 38, "percent_of_heat": 1.8}], "heat_capacity_weighted_anharmonic_linewidth_percent_of_frequency": 3.5, "cubic_forces_at_classical_thermal_displacements_percent_of_harmonic": 22, "four_phonon_percent_of_heat_carrying_phonons_scattering": 10, "tunnelling_percent_of_conductivity": 18}, "ground_state": {"method": "r²SCAN+rVV10", "program": "dft", "energy_above_hull_meV_per_atom": 71, "magnetic_order": "antiferromagnetic"}, "notes_on_the_results": {"notes": ["The forces are those of the antiferromagnetic state that was calculated, at 0 K. Its spins then have less symmetry than the crystal, so the fit averages the force constants over their domains, and misses the harmonic forces by 0.3%. Heat that the spins carry is left out, and so is their scattering of phonons. That scattering would lower the lattice's part, above all where the spins are disordered. In our test at 300 K, MnF₂, MnO and MnTe, and NiO and Fe₂O₃ with a U, came out at 0.7 to 1.4 times their measured conductivities, but Cr₂O₃ at 3.4 times.", "The conductivity would be 11% higher without four-phonon scattering, and unchanged in the relaxation-time approximation.", "Our own correction for the longest sound waves, which phono3py's mesh samples poorly, gives 10% of the conductivity.", "The grains' walls are taken to scatter every phonon. The conductivity in grains includes 0.16 W/(m K) of tunnelling, which was calculated again with the walls' scattering added to the modes' widths. The values by axis within one grain include tunnelling.", "Tunnelling isn't calculated again for the mean values without four-phonon scattering and with one isotope of each element, but is held at 0.15 W/(m K).", "By the fitted force constants, the lowest optical mode at Γ is 22 cm⁻¹, moving the atoms mostly along b, with 56% of its kinetic energy on Te (37% on Te3 and 19% on Te1) and 36% on Ba; and the lowest mode of the waves that double the cell, at q = (0, 0, 1/2), is 13 cm⁻¹, moving the atoms mostly along b, with 63% of its kinetic energy on Te (22% on Te3 and 22% on Te2) and 23% on Ba. Under 40 cm⁻¹ the fit can be off by tens of cm⁻¹, and can hide a weak instability. A mode can be low because its atoms are heavy, so these shares needn't show which atom is held most loosely.", "A separate calculation of its harmonic spectrum, by frozen waves, found no imaginary mode at its own wavevectors."]}, "run_times": {"this_property": ["Drawing of randomly displaced supercells: 4 s on 4 vCPUs (AMD EPYC).", "r²SCAN+rVV10 single point, 32 runs (spin-polarised): from 2.1 min (192 atoms, 1 k-point) to 13 min (240 atoms, 2 k-points) on 16 vCPUs, summing to 2.7 h.", "r²SCAN+rVV10 single point, out of memory, 2 runs (240 atoms, 2×2×2 k-mesh, spin-polarised): 13 s each on 16 vCPUs (Intel Xeon).", "PBEsol+U single point, 2 runs (48 atoms, spin-polarised): 18 s (8 k-points) and 76 s (24 k-points) on 16 vCPUs (Intel Xeon).", "PBEsol+U relaxation (48 atoms, 8 k-points, spin-polarised, 6 steps): 2.1 min on 16 vCPUs (Intel Xeon).", "PBEsol+U single point with band energies, 2 runs (48 atoms, 24 k-points, spin-polarised): 62 s (bands at 5 k-points) and 3.0 min (bands at 34 k-points) on 16 vCPUs (Intel Xeon).", "PBEsol+U DFPT permittivity and Born charges with their ground state (48 atoms, 16 k-points, further k-points of its own for the field's response, spin-polarised): 13 min on 16 vCPUs (Intel Xeon).", "phono3py and FourPhonon, phonon Boltzmann transport with three-phonon scattering and randomly sampled four-phonon processes, after a fit of force constants to given forces (24 atoms, 273 three-phonon q-points): 5.0 min on 16 vCPUs (AMD EPYC).", "Together these used 50 vCPU-hours."]}}